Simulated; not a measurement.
{"material": "amorphous Al₃₄Ta₃₄Hf₃₂ oxide", "family": "amorphous high-κ oxides", "design": {"base": "Al", "second": "Ta", "second_percent": 34, "third": "Hf", "third_percent": 32, "fourth": null, "fourth_percent": 0, "nitrogen": 0}, "nominal_atomic_percent": {"Al": 11.33, "Hf": 10.67, "O": 66.67, "Ta": 11.33}, "method": "One cell of this glass, which learned potentials quenched from the melt and DFT then relaxed. One cell's values scatter about the glass's. Springs kept the hot anions from pairing. So fast a quench leaves more disorder than a real glass has, and the composition may really crystallise or unmix. VASP then calculated the cells in r²SCAN+rVV10 at one k-point, without spin. A cell counts as relaxed if no force is over 0.15 eV/Å. A learned potential proposes how the ions follow a strain or a field, and directions in which it slides are pinned. That can leave one cell's modulus a fifth too high. The moduli are Voigt's averages, an upper bound. Neighbours are counted within 1.32 times the cation's usual distance to its three nearest anions, and their means are over the cations. The mean bond length averages each kind of bond's median. The formation energy is from the elements' crystals and molecules, whose runs had their own cutoff and k-meshes, with no correction. The electrons' responses are plain r²SCAN's. The spectrum is of independent electrons on a finer mesh, with the empty bands raised by HSE06's shift. Tauc's line is fitted where α is 30,000 to 200,000 per cm, and no gap is given where it ends well below the cells' lowest transitions. The index is at 633 nm, from ε∞ in a finite field, with that spectrum's dispersion.", "check_against_measurements": {"summary": "Against measurements on dense films and bulk glasses of oxides and oxynitrides, this method's mean error, and its root-mean-square error in a change, were: density 1% low and 5% (45 cases); Young's modulus 18% low and 21% (29 cases); index 1% high and 3% (34 cases); dielectric constant κ 3% low and 37% (76 cases); Tauc gap 13% low and 23% (31 cases, and 1 with no value). Over amorphous materials of all sorts, they were 1% high and 2% for 50 bond lengths, and 1% high and 13% for 53 coordination numbers. No formation energy or thermal conductivity was compared.", "properties": {"density": {"bar": "met", "least_change_taken_as_resolved": "12%"}, "Young's modulus": {"bar": "missed, with an error in a change of 21% (23% among films), against a bar of 11% and 64% for predicting no change", "least_change_taken_as_resolved": "26%"}, "refractive index": {"bar": "missed, with an error in a change of 4.1% among films, against a bar of 3.5% and 19% for predicting no change", "least_change_taken_as_resolved": "7%"}, "dielectric constant κ": {"bar": "missed, with an error in a change of 37% (45% among films), against a bar of 15% and 90% for predicting no change", "least_change_taken_as_resolved": "57%"}, "Tauc gap": {"bar": "missed, with an error in a change of 23%, against a bar of 9% and 39% for predicting no change", "least_change_taken_as_resolved": "26%"}, "mean bond length": {"bar": "missed, with an error in a change of 2.7% among films, against a bar of 2% and 22% for predicting no change", "least_change_taken_as_resolved": "4%"}, "mean coordination number": {"bar": "missed, with an error in a change of 13% (15% among films), against a bar of 10% and 69% for predicting no change", "least_change_taken_as_resolved": "17%"}}}, "atoms_in_the_cell": {"Al": 11, "Hf": 10, "O": 64, "Ta": 11}, "density_g_per_cm3": 7.188, "youngs_modulus_gpa": 134.477, "mean_coordination": 5.531, "mean_bond_length_angstrom": 1.97, "formation_energy_ev_per_atom": -3.306, "static_dielectric_constant": 15.68, "refractive_index": 1.99, "tauc_gap_ev": 4.983, "bulk_modulus_gpa": 111.942, "shear_modulus_gpa": 51.73, "electronic_dielectric_constant": 3.84, "hse06_gap_between_levels_at_gamma_ev": 4.919, "failures": [], "structure_from_the_learned_potential": {"cubic_cell_side_angstrom": 10.622, "positions_angstrom": {"Al": [[2.901, 2.12, 2.859], [8.552, 0.53, 8.651], [9.056, 7.33, 7.236], [0.254, 3.861, 9.724], [3.289, 4.512, 4.947], [10.183, 2.868, 3.554], [6.965, 9.453, 2.068], [6.32, 8.537, 8.058], [0.213, 9.912, 6.739], [5.249, 5.743, 8.477], [3.967, 5.198, 2.395]], "Hf": [[8.267, 4.858, 4.778], [8.908, 0.839, 0.944], [1.618, 6.547, 0.56], [4.746, 8.215, 0.523], [6.993, 1.919, 5.774], [5.685, 0.857, 9.316], [7.926, 9.522, 5.192], [8.806, 8.203, 10.443], [10.537, 2.148, 6.708], [0.614, 0.219, 3.468]], "O": [[9.392, 8.896, 6.514], [0.548, 0.497, 5.473], [1.769, 2.858, 9.677], [1.749, 9.284, 7.19], [7.934, 3.115, 1.275], [10.253, 2.078, 10.455], [7.083, 2.923, 3.912], [3.037, 4.626, 0.849], [9.55, 1.366, 2.892], [3.718, 0.557, 5.61], [1.982, 4.99, 5.986], [0.246, 4.619, 0.894], [10.196, 0.51, 7.869], [3.856, 1.771, 8.828], [0.132, 6.938, 7.411], [8.879, 9.283, 1.657], [2.008, 10.44, 9.455], [5.242, 2.394, 0.234], [4.693, 1.65, 3.042], [8.54, 0.744, 5.654], [1.89, 2.315, 6.944], [8.41, 2.262, 7.679], [2.78, 7.97, 10.242], [9.317, 6.615, 4.38], [8.603, 6.538, 1.466], [0.529, 0.108, 1.342], [8.02, 7.681, 8.626], [2.872, 7.063, 7.837], [5.112, 9.448, 2.303], [7.473, 8.556, 3.529], [3.094, 3.858, 3.327], [4.624, 9.258, 7.636], [7.062, 0.636, 1.873], [7.062, 10.168, 8.263], [6.738, 6.004, 4.275], [6.769, 8.411, 0.615], [1.191, 2.237, 3.449], [4.106, 5.903, 4.201], [5.493, 4.299, 2.11], [3.741, 6.828, 1.647], [4.056, 4.55, 8.925], [0.642, 7.227, 2.314], [4.278, 3.37, 5.835], [4.456, 8.581, 4.738], [6.215, 0.144, 4.765], [10.599, 7.428, 10.419], [5.396, 7.337, 9.245], [5.71, 1.583, 7.3], [9.057, 4.529, 9.799], [9.23, 10.088, 9.968], [6.794, 8.163, 6.281], [5.135, 6.118, 6.754], [1.361, 5.35, 9.444], [7.573, 1.326, 9.965], [10.012, 9.275, 4.008], [2.665, 0.139, 3.267], [7.201, 3.878, 6.253], [6.714, 4.787, 8.755], [4.616, 9.948, 10.089], [10.456, 3.882, 7.903], [9.376, 4.344, 3.022], [2.74, 1.825, 1.08], [9.743, 3.264, 5.218], [8.641, 5.679, 6.742]], "Ta": [[9.591, 7.746, 2.95], [1.365, 1.085, 10.597], [3.716, 1.924, 6.846], [6.226, 2.595, 2.204], [5.435, 6.964, 5.171], [3.019, 8.954, 8.504], [4.453, 10.298, 3.969], [9.018, 4.719, 1.128], [8.249, 4.195, 7.957], [3.609, 3.307, 10.242], [1.534, 5.832, 7.602]]}}, "structure_relaxed_by_dft": {"cubic_cell_side_angstrom": 10.559, "positions_angstrom": {"Al": [[2.877, 2.096, 2.822], [8.521, 0.54, 8.608], [8.996, 7.308, 7.181], [0.247, 3.844, 9.687], [3.255, 4.501, 4.898], [10.127, 2.878, 3.54], [6.908, 9.383, 2.055], [6.306, 8.477, 7.994], [0.262, 9.854, 6.724], [5.171, 5.7, 8.384], [3.962, 5.167, 2.377]], "Hf": [[8.23, 4.845, 4.776], [8.852, 0.844, 0.95], [1.633, 6.502, 0.6], [4.702, 8.164, 0.529], [6.949, 1.911, 5.723], [5.652, 0.824, 9.244], [7.93, 9.483, 5.146], [8.745, 8.159, 10.386], [10.455, 2.134, 6.677], [0.6, 0.218, 3.451]], "O": [[9.364, 8.876, 6.502], [0.564, 0.504, 5.453], [1.744, 2.826, 9.6], [1.802, 9.202, 7.098], [7.919, 3.078, 1.263], [10.169, 2.064, 10.365], [7.049, 2.903, 3.876], [3.028, 4.615, 0.826], [9.486, 1.376, 2.891], [3.685, 0.576, 5.566], [1.919, 4.963, 5.894], [0.244, 4.538, 0.926], [10.184, 0.505, 7.864], [3.816, 1.72, 8.792], [0.126, 6.906, 7.409], [8.8, 9.239, 1.673], [1.996, 10.308, 9.379], [5.21, 2.37, 0.236], [4.663, 1.645, 3.022], [8.523, 0.767, 5.659], [1.874, 2.327, 6.909], [8.393, 2.258, 7.679], [2.761, 7.895, 10.181], [9.254, 6.625, 4.433], [8.525, 6.529, 1.504], [0.514, 0.095, 1.337], [7.959, 7.63, 8.578], [2.867, 6.959, 7.778], [5.063, 9.397, 2.266], [7.35, 8.473, 3.526], [3.087, 3.829, 3.28], [4.65, 9.22, 7.543], [6.999, 0.634, 1.873], [7.048, 10.108, 8.2], [6.703, 5.919, 4.16], [6.724, 8.354, 0.59], [1.184, 2.231, 3.431], [4.087, 5.882, 4.155], [5.49, 4.299, 2.058], [3.688, 6.797, 1.666], [3.982, 4.483, 8.79], [0.66, 7.18, 2.371], [4.264, 3.376, 5.789], [4.416, 8.531, 4.704], [6.197, 0.154, 4.731], [10.524, 7.366, 10.414], [5.311, 7.297, 9.156], [5.684, 1.59, 7.264], [9.005, 4.547, 9.75], [9.198, 10.034, 9.918], [6.818, 8.091, 6.231], [5.159, 6.074, 6.667], [1.35, 5.329, 9.428], [7.516, 1.31, 9.922], [9.879, 9.255, 3.997], [2.642, 0.136, 3.232], [7.147, 3.861, 6.232], [6.631, 4.762, 8.75], [4.562, 9.859, 9.997], [10.419, 3.903, 7.853], [9.336, 4.364, 3.027], [2.716, 1.798, 1.046], [9.67, 3.254, 5.196], [8.572, 5.658, 6.727]], "Ta": [[9.522, 7.683, 2.942], [1.337, 1.039, 10.49], [3.695, 1.938, 6.814], [6.19, 2.573, 2.171], [5.455, 6.936, 5.087], [3.054, 8.844, 8.428], [4.425, 10.249, 3.948], [8.955, 4.706, 1.142], [8.174, 4.187, 7.937], [3.575, 3.269, 10.168], [1.486, 5.738, 7.554]]}}, "run_times": ["melt and quench on the learned potential PET-MAD-S 1.6 (with VASP's single points, to correct its pressure), 6 runs (96 to 99 atoms): 3,864 to 7,675 s each on 4 vCPUs (AMD EPYC, Intel Xeon).", "r²SCAN+rVV10 relaxation in VASP, 6 runs (96 to 99 atoms): 303 to 774 s each on 16 vCPUs (AMD EPYC, Intel Xeon).", "r²SCAN response to a field in VASP, 4 runs (96 to 99 atoms): 1,007 to 1,862 s each on 16 vCPUs (AMD EPYC, Intel Xeon).", "r²SCAN+rVV10 force constants in VASP, 4 runs (96 to 99 atoms): 575 to 739 s each on 16 vCPUs (AMD EPYC, Intel Xeon).", "r²SCAN+rVV10 elastic constants in VASP, 6 runs (96 to 99 atoms): 610 to 1,495 s each on 16 vCPUs (AMD EPYC, Intel Xeon).", "HSE06 levels in VASP, 4 runs (96 to 99 atoms): 121 to 623 s each on 16 vCPUs (AMD EPYC, Intel Xeon).", "r²SCAN optical spectrum in VASP, 4 runs (96 to 99 atoms): 718 to 1,012 s each on 16 vCPUs (AMD EPYC)."]}